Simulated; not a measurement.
{"formula": "InGaP2", "space_group": "R3m", "property": "Pockels effect", "method": {"name": "r²SCAN perturbation theory for χ⁽²⁾, the Raman tensors, the Born charges and the vibrations at Γ, in a clamped cell at 0 K and at low optical frequency", "program": "The DFT code, with our own scripts for combining those by Veithen, Gonze and Ghosez's formula", "known_error": "In our tests on three crystals whose gaps in r²SCAN are under 1.5 eV, CdSe's r was 0.9 times the measured one, GaAs's 1.4 times, and CuCl's had the wrong sign."}, "notes": ["r is in Voigt's notation, with x along a and z along c. Symmetry gives the entries that aren't listed, and all change sign in the inverted crystal.", "Each largest value is over all polarisations of the light and directions of the field. The field's sense, which isn't given, is the one that makes r positive, and its parts' signs follow that.", "A field E changes the refractive index n by −n³rE/2."], "caution": "The crystal's structure or ground state is in some doubt; see the notes after the results.", "structure": {"cell": {"a": 4.014, "c": 19.761}, "sites": [["In", "3a", 0, 0, 0], ["Ga", "3a", 0, 0, 0.4997], ["P", "3a", 0, 0, 0.1293], ["P", "3a", 0, 0, 0.6187]], "relaxed_in": "r²SCAN", "starting_structure": "a calculated one from the Materials Project"}, "values": {"largest_r_pm_per_V": 3.46, "largest_n3r_pm_per_V": 105, "largest_n3r_over_the_permittivity_along_the_field_pm_per_V": 8.65, "of_the_largest_r": {"light_polarised": "along c", "field": "along c", "electrons_part_pm_per_V": 4.14, "ions_part_pm_per_V": -0.68, "clamped_permittivity_along_the_field": 12.2, "vibrations_that_give_most": [{"frequency_cm-1": 328, "part_pm_per_V": -0.88, "kinetic_energy": "78% on P and 14% on Ga"}, {"frequency_cm-1": 358, "part_pm_per_V": 0.11, "kinetic_energy": "92% on P"}]}, "r_pm_per_V": {"r33": -3.46, "r22": 1.19, "r51": 0.75, "r13": 0.67}, "electrons_parts_pm_per_V": {"r33": -4.14, "r22": 1.81, "r51": 1.13, "r13": 1.14}, "ions_parts_pm_per_V": {"r33": 0.68, "r22": -0.62, "r51": -0.38, "r13": -0.47}, "refractive_indices_for_light_polarised": {"across c": 3.113, "along c": 3.122}}, "ground_state": {"method": "r²SCAN", "program": "dft", "energy_above_hull_meV_per_atom": 42, "magnetic_order": "none"}, "notes_on_the_results": {"notes": ["The electrons' response keeps r²SCAN's own gap, which is about 1.1 eV on its k-mesh, though a mesh can miss the band edges. The cell is clamped, as above its acoustic resonances, so the part that a piezoelectric strain adds is left out.", "The product n³r is largest for about the same light and field as r.", "The ratio of n³r to the clamped permittivity along the field is largest for about the same light and field as r.", "The remaining notes are on the crystal's structure and ground state.", "Another structure of this formula, one from Alexandria in space group I-42d, lies 30 meV per atom below the crystal.", "At its size, the gap in r²SCAN is typically 20 to 40% too narrow, by our tests, and can be under half the real one."]}, "run_times": {"this_property": ["r²SCAN DFPT Raman tensors and χ⁽²⁾ with their ground state (4 atoms, 6×6×6 k-mesh, 13×13×13 k-mesh for the density and further k-points of its own for the field's response): 2.6 min on 16 vCPUs (AMD EPYC).", "r²SCAN DFPT Γ-point phonons, permittivity and Born charges with their ground state (4 atoms, 256 k-points, 864-point k-mesh for the density and further k-points of its own for the field's response): 25 s on 16 vCPUs (AMD EPYC).", "Together these used 49 vCPU-minutes."]}}